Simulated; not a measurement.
{"formula": "Ca2Nb2O7", "space_group": "Cmc2_1", "property": "surface energy and band edges", "of": {"face": "(1 1 0)", "termination": "CaO, with O at 0.39 Å beneath it as cut"}, "method": {"name": "r²SCAN on a slab, with HSE06 for the band edges that are marked so", "program": "dft", "known_error": "In our tests on ten faces, ionisation energies were on average 0.4 eV off in HSE06 and 0.8 in r²SCAN, and up to 1.1 and 1.7 too low (MgO), and seven faces' affinities 0.3 and 0.4 eV off on average, and up to 0.9 and 1.2; the surface energy is untested."}, "notes": ["The band edges are the crystal's own, and leave out the face's states in the gap.", "The slab is bare and stoichiometric. A learned potential (PET-OMat) chose its cut and starting positions, from which r²SCAN relaxed it, with its middle held. A reconstruction may have been missed.", "The remaining notes are on the crystal's structure and ground state.", "In a wide-gap oxide of Ti, V, Nb, Ta, Mo or W, the gap in r²SCAN is typically 0 to 15% below the measured edge of absorption, by our tests."], "caution": "Some of these results are doubtful; see the notes after them.", "structure": {"cell": {"a": 3.879, "b": 26.363, "c": 5.594}, "sites": [["Ca", "4a", 0, 0.0505, 0], ["Ca", "4a", 0, 0.2127, 0.4448], ["Nb", "4a", 0, 0.3388, 0.4875], ["Nb", "4a", 0, 0.4415, 0.0109], ["O", "4a", 0, 0.0452, 0.5534], ["O", "4a", 0, 0.1485, 0.0271], ["O", "4a", 0, 0.2829, 0.6988], ["O", "4a", 0, 0.3007, 0.2139], ["O", "4a", 0, 0.3839, 0.8358], ["O", "4a", 0, 0.4111, 0.339], ["O", "4a", 0, 0.4858, 0.735]], "relaxed_in": "r²SCAN", "starting_structure": "a guess, made by putting other elements into another crystal's structure, and relaxing or resizing it with learned potentials", "slab": {"atoms": 110, "thickness_A": 19.2, "surface_cell": {"a": 5.59, "b": 13.32, "gamma": 90.0}}}, "values": {"surface_energy_J_per_m2": 1.08, "ionisation_energy_eV": 6.33, "electron_affinity_eV": 2.88, "ionisation_energy_hse06_eV": 7.07, "electron_affinity_hse06_eV": 2.6, "gap_at_face_eV": 3.3, "filled_surface_states_above_valence_top_eV": 0.15, "tensile_surface_stress_averaged_over_directions_N_per_m": 0.2, "outer_atoms_move_out_from_slab_middle_A": {"Ca": -0.1, "O": 0.01}}, "ground_state": {"method": "r²SCAN", "program": "dft", "energy_above_hull_meV_per_atom": 22, "magnetic_order": "none"}, "notes_on_the_results": {"notes": ["Relaxing moves O atoms by up to 2.5 Å, so the values are of a face that has rearranged, and may no longer end as it was cut.", "Relaxed in a learned potential, the crystal itself gains a little by distorting, which may have lowered this surface energy by up to 0.10 J/m².", "The cut breaks 13.4 Ca–O (2.36 to 2.54 Å) and 5.4 Nb–O (1.98 to 1.99 Å) bonds per nm², besides 8.0 Ca–O (2.98 to 3.26 Å) contacts, for the two new faces together.", "Another cut of this face gives 1.04 J/m².", "The remaining notes are on the crystal's structure and ground state.", "The crystal lies 22 meV per atom above another structure of this formula, in space group Pna2_1."]}, "run_times": {"this_property": ["The learned potential PET-OMat, first guess at the structure, which DFT may not use (22 atoms): 11 s on 4 vCPUs (AMD EPYC).", "The learned potential PET-OMat, screening and relaxations of candidate slabs, 4 runs: from 10 s (at most 128 atoms) to 11 min (at most 128 atoms, 13 faces) on 16 vCPUs (AMD EPYC), summing to 17 min.", "r²SCAN relaxation in a fixed cell, 8 runs (cell with vacuum): from 12 s (44 atoms, 15 k-points, 6 steps) to 4.5 min (198 atoms, 3 k-points, 9 steps) on 16 vCPUs, summing to 9.9 min.", "r²SCAN single point, 5 runs (22 atoms): from 24 s (12 k-points, cell with vacuum) to 61 s (24 k-points, cell with vacuum) on 4 vCPUs (Intel Xeon), summing to 3.0 min.", "r²SCAN single point, 9 runs (cell with vacuum): from 8 s (66 atoms, 3 k-points) to 3.1 min (198 atoms, 4 k-points) on 16 vCPUs, summing to 8.9 min.", "r²SCAN single point with band energies, 4 runs (cell with vacuum): from 59 s (44 atoms, 24 k-points, bands at 33 k-points) to 3.7 min (198 atoms, 4 k-points, bands at 13 k-points) on 16 vCPUs, summing to 7.9 min.", "r²SCAN single point with band energies (22 atoms, 36 k-points, bands at 1 k-point): 24 s on 4 vCPUs (Intel Xeon).", "HSE06 single point with band energies (22 atoms, 36 k-points, bands at 3 k-points): 63 s on 16 vCPUs (Intel Xeon).", "HSE06 single point, 3 runs (cell with vacuum): from 22 s (22 atoms, 12 k-points) to 3.1 min (66 atoms, 3 k-points) on 16 vCPUs (Intel Xeon), summing to 6.0 min.", "Together these used 14 vCPU-hours.", "These runs were for 4 cuts of its faces together."]}}